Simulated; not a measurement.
{"formula": "MgAl2Si6O16", "space_group": "P1", "property": "spin–orbit splittings at the band edges", "method": {"name": "r²SCAN with spin–orbit coupling", "program": "dft", "known_error": "In our tests on 11 semiconductors with no atom heavier than tellurium, r²SCAN's split-off energies were typically 5% under the measured ones (in Carrier and Wei, arXiv:cond-mat/0403409), while its gaps are usually too narrow, and its spin splittings have had only one test against measurement (Sakano et al., arXiv:1205.3005)."}, "notes": ["The bands, and so the gap, were made self-consistent with spin–orbit coupling, with no atom moved.", "Coordinates of k are in the reciprocal axes of the conventional cell.", "The remaining notes are on the crystal's structure and ground state.", "The gap in r²SCAN is typically 20 to 30% too narrow, by our tests."], "values": {"r²SCAN_gap_without_the_coupling_eV": 5.51, "r²SCAN_gap_with_the_coupling_eV": 5.51, "valence_top_at": "zone-boundary point k = (0, 0, 0.5)", "conduction_bottom_at": "Γ", "valence_spin_splitting_meV": 0, "valence_spin_splitting_coefficient_α_eV_Å": "under 0.05", "conduction_spin_splitting_meV": 0, "conduction_spin_splitting_coefficient_α_eV_Å": "under 0.05"}, "structure": {"cell": {"a": 5.103, "b": 8.197, "c": 8.265, "alpha": 88.02, "beta": 89.12, "gamma": 85.61}, "sites": [["Mg", "1a", -0.0093, -0.0064, 0.0057], ["Al", "1a", 0.0727, 0.0368, 0.6625], ["Al", "1a", 0.7637, 0.7348, 0.1913], ["Si", "1a", 0.1948, 0.4015, 0.5255], ["Si", "1a", 0.2683, 0.2539, 0.189], ["Si", "1a", 0.267, 0.8916, 0.3342], ["Si", "1a", 0.5765, 0.8895, 0.831], ["Si", "1a", 0.7009, 0.5427, 0.6767], ["Si", "1a", 0.765, 0.3877, 0.029], ["O", "1a", 0.0564, 0.8386, 0.2008], ["O", "1a", 0.1326, 0.2325, 0.6097], ["O", "1a", 0.1253, 0.9094, 0.5055], ["O", "1a", 0.2293, 0.3823, 0.3297], ["O", "1a", 0.2721, 0.9643, 0.8332], ["O", "1a", 0.343, 0.071, 0.2556], ["O", "1a", 0.4622, 0.464, 0.593], ["O", "1a", 0.4892, 0.3058, 0.0601], ["O", "1a", 0.5293, 0.7732, 0.3385], ["O", "1a", 0.6112, 0.7278, 0.7257], ["O", "1a", 0.6708, 0.8537, 0.0152], ["O", "1a", 0.7875, 0.4357, 0.8398], ["O", "1a", 0.7772, 0.0251, 0.7731], ["O", "1a", 0.8087, 0.5334, 0.1419], ["O", "1a", 0.9533, 0.5393, 0.5555], ["O", "1a", 0.9974, 0.2367, 0.0783]], "relaxed_in": "r²SCAN", "starting_structure": "a calculated one from the Alexandria database"}, "ground_state": {"method": "r²SCAN", "program": "dft", "energy_above_hull_meV_per_atom": 57, "magnetic_order": "none"}, "notes_on_the_results": {"notes": ["Without the coupling, neither edge is a threefold level that lies clear of the other bands, so no split-off energy is given.", "Spins at the valence edge: the band's two branches lie within 1 meV of each other. Near the zone-boundary point k = (0, 0, 0.5) they have no splitting that is linear in k, or one with a coefficient under 0.05 eV Å. The fit gives about 0.006, which is too small to be resolved here.", "Spins at the conduction edge: the band's two branches lie within 1 meV of each other. Near Γ they have no splitting that is linear in k, or one with a coefficient under 0.05 eV Å."]}, "run_times": {"this_property": ["r²SCAN+SOC single point with band energies (25 atoms, 32 k-points, with a search for the band edges over many further k-points): 1.9 min on 16 vCPUs (AMD EPYC)."]}}